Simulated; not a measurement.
{"formula": "NiGaAlO4", "space_group": "Imma", "property": "magnetic ground state among collinear orders", "method": {"name": "r²SCAN+U (U = 2.4 eV on Ni)", "program": "dft", "known_error": "On oxides and halides with a U in our tests, it told rightly whether a magnet has a net moment or is an antiferromagnet in 158 of 184, missed measured ordered moments by 0.3 μB on average, and gave an order to 10 of 11 that really have none. Its competing phases and elements may have used one too. Put on one zero, their energies agreed within 0.13 meV per atom in nine of ten, but about one magnetic run in fifty ended in another state."}, "notes": ["The moments are spins alone, and a site's is that within a sphere whose radius is about 0.4 of its atom's shortest bond.", "A label such as O1 counts that element's sites, in the structure's order.", "In our tests on oxides of divalent Mn or Ni, the gap in r²SCAN with a U was mostly too narrow, by up to 1.8 eV."], "caution": "Some of these results are doubtful; see the notes after them.", "structure": {"cell": {"a": 5.703, "b": 5.795, "c": 8.182}, "sites": [["Ni", "4c", 0.25, 0.25, 0.25], ["Ga", "4e", 0, 0.25, 0.6332], ["Al", "4a", 0, 0, 0], ["O", "8h", 0, 0.0043, 0.23], ["O", "8i", 0.2283, 0.25, 0.9989]], "relaxed_in": "r²SCAN+U (U = 2.4 eV on Ni)", "starting_structure": "a calculated one, made by putting other elements into a structure from the Materials Project or the Crystallography Open Database and relaxing it with the learned potential PET-OMat"}, "values": {"magnetic_order": "antiferromagnetic", "kind_of_order_is_decided_in_this_method": true, "net_moment_μB_per_formula_unit": 0.0, "site_moments_μB": {"Ni": [1.68, -1.68], "O1": [0.08, -0.08], "O2": [0.04, -0.04]}, "list_of_orders": [{"order": "the ground state's order (spins opposed in none of the Ni–Ni pairs at 2.85 Å, all at 5.01 Å, all at 5.77 Å and none at 5.80 Å)", "energy_meV_per_magnetic_atom": -6.8}, {"order": "spins opposed in none of the Ni–Ni pairs at 2.85 Å, half at 5.01 Å, half at 5.77 Å and all at 5.80 Å", "energy_meV_per_magnetic_atom": -5.1}, {"order": "spins opposed in half of the Ni–Ni pairs at 2.85 Å, half at 5.01 Å, half at 5.77 Å and all at 5.80 Å", "energy_meV_per_magnetic_atom": -3.6}, {"order": "spins opposed in half of the Ni–Ni pairs at 2.85 Å, half at 5.01 Å, half at 5.77 Å and none at 5.80 Å", "energy_meV_per_magnetic_atom": -1.8}, {"order": "spins opposed in all of the Ni–Ni pairs at 2.85 Å, none at 5.01 Å, all at 5.77 Å and none at 5.80 Å", "energy_meV_per_magnetic_atom": -1.4}, {"order": "parallel spins", "energy_meV_per_magnetic_atom": 0}]}, "ground_state": {"method": "r²SCAN+U", "program": "dft", "energy_above_hull_meV_per_atom": 0}, "notes_on_the_results": {"notes": ["By their coarse meshes of k-points, the list's energies can be several meV off.", "Spins are parallel out to 2.85 Å, and opposed in all of the Ni–Ni pairs at 5.01 Å and in none at 5.70 Å. The spins form alternating (001) layers, 4.1 Å apart.", "This is the lowest state found from nine collinear starts. The list's distances and energies, per Ni, are from rougher runs with fewer k-points, on the structure relaxed from parallel spins. With the full k-points, and relaxed only where that promised a gain, this state lies 6.8 meV per Ni below parallel spins. Relaxing this order promised next to no gain, so its structure is the one to which the parallel start relaxed. The list leaves out further states, from +0.6 up."]}}